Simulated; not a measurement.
{"formula": "CsCo2S2", "space_group": "I4/mmm", "property": "Bader charges", "method": {"name": "r²SCAN, with Bader's analysis of the density", "program": "our DFT code", "known_error": "In our tests on over 100 crystals, our DFT code's and VASP's mean charges of an element differed by 0.01 e in the median, and by about 0.3 e at most, in perchlorates, where our DFT code's match a calculation with all the electrons."}, "notes": ["A Bader charge is not an oxidation state: in a salt it's usually smaller, and in an alloy it also counts how the atoms share the space.", "Our own script averages the atoms' charges, and gives any maximum of the density on a bond between two like atoms of a non-metal or metalloid to those atoms.", "Electrons between the atoms, as in an electride, count as an atom's unless the density has a maximum there.", "The remaining notes are on the crystal's structure and ground state.", "r²SCAN can give a metal moments that are too large, or that the real one lacks, and can choose the wrong order.", "r²SCAN puts the magnetic metals Cr, Fe and Co too low in energy beside many of their compounds, so this crystal's energy above the hull may be too high."], "caution": "The crystal's structure or ground state is in some doubt; see the notes after the results.", "values": {"mean_charges_e": {"Cs": 0.78, "Co": 0.69, "S": -1.08}, "mean_basin_volumes_Å3": {"Cs": 31.5, "Co": 12.0, "S": 24.2}}, "structure": {"cell": {"a": 3.752, "c": 14.771}, "sites": [["Cs", "2a", 0, 0, 0], ["Co", "4d", 0, 0.5, 0.25], ["S", "4e", 0, 0, 0.3442]], "relaxed_in": "r²SCAN", "starting_structure": "a calculated one from the Materials Project"}, "ground_state": {"method": "r²SCAN", "program": "our DFT code", "energy_above_hull_meV_per_atom": 46, "magnetic_order": "antiferromagnetic", "kind_of_order_is_decided_in_this_method": false}, "notes_on_the_results": {"notes": ["The remaining notes are on the crystal's structure and ground state.", "The magnetic order is undecided, since the lowest states are too close to rank with confidence.", "The Co ions lie on a symmetry axis and, by a rough count from the net moment, may have their d level partly filled, and no run started from a Jahn–Teller distortion that alternates from ion to ion. So r²SCAN could have missed a gap that needs such a distortion, or an order of the orbitals or charges."]}, "run_times": {"this_property": ["Our DFT code, r²SCAN single point with Bader charges (10 atoms, 484 k-points, spin-polarised): 14 s on 16 vCPUs (AMD EPYC)."]}}